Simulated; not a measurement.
{"formula": "Cs2Se2", "space_group": "Pbam", "property": "refractive index and optical absorption", "method": {"name": "r²SCAN+rVV10 by independent particles, moved to HSE06's gap, without excitons, local fields, phonons or spin–orbit coupling", "program": "dft", "known_error": "In our tests on 54 crystals with direct gaps over 1.2 eV, it missed the refractive index measured below the gap by 3% on average, while Abbe numbers were about a quarter too high, and absorption near the edge was often only half the measured."}, "notes": ["Local fields, which are strong in a molecule or a molecular ion, would lower the index most along its bonds, and can halve the birefringence.", "The onsets share the error of HSE06's gap. In our tests on 150 semiconductors to which it gave 1 to 4 eV, HSE06 missed the measured gap by 0.3 eV on average, and was up to about 1 eV too narrow in ionic ones.", "Coordinates of k are in the reciprocal axes of the conventional cell.", "The remaining notes are on the crystal's structure and ground state.", "The gap in r²SCAN+rVV10 is typically 20 to 30% too narrow, by our tests."], "caution": "The crystal's structure or ground state is in some doubt; see the notes after the results.", "values": {"refractive_index_at_long_wavelengths": 2.07, "electronic_permittivity": 4.3, "refractive_index_at_589_nm": 2.2, "refractive_index_at_589_nm_by_polarisation": {"along a": 2.21, "along b": 2.36, "along c": 2.03}, "birefringence_at_long_wavelengths": 0.231, "birefringence_at_589_nm": 0.327, "abbe_number": null, "onset_of_direct_absorption_at_1_per_μm_eV": 2.66, "onset_above_band_gap_eV": 0.4, "onset_of_direct_absorption_at_10_per_μm_eV": 2.89, "direct_absorption_at_589_nm_per_μm": 0, "efficiency_of_an_ideal_solar_cell_0.5_μm_thick_by_direct_absorption_percent": 8.9}, "structure": {"cell": {"a": 5.838, "b": 10.995, "c": 4.616}, "sites": [["Cs", "4g", 0.1679, 0.1401, 0], ["Se", "4h", 0.1262, 0.4131, 0.5]], "relaxed_in": "r²SCAN+rVV10", "starting_structure": "a calculated one from the Alexandria database"}, "ground_state": {"method": "r²SCAN+rVV10", "program": "dft", "energy_above_hull_meV_per_atom": 0, "magnetic_order": "none"}, "notes_on_the_results": {"notes": ["Every transition is moved up by 0.67 eV, which makes the least direct gap 2.35 eV, as in HSE06. The band gap in HSE06 is 2.27 eV, and without phonons nothing is absorbed between the two.", "The transition across r²SCAN+rVV10's least direct gap, at a point near k = (0.2, 0, 0), is forbidden or nearly so: its Kane energy 2|p|²/m is under 0.01 eV. The first transition at that point whose mean Kane energy is 1 eV or more lies 2.32 eV higher.", "Direct absorption that is under 1 per μm, but can still matter in a thick piece, begins at the least direct gap of 2.35 eV.", "Some polarisation reaches 1 per μm at 2.59 eV, and at 2.68 eV all of them do, a spread of 0.10 eV. By axis, it is first reached at 2.67 eV along a, 2.68 eV along b and 2.59 eV along c.", "Up to 9 eV, the mean ε₂, smoothed by 0.1 eV, has peaks of 2.7 at 3.0 eV and 14 at 6.2 eV.", "The mean index rises by 0.1829 from 656 to 486 nm, for an Abbe number of 6.6, which doesn't count, since the crystal absorbs at or near those wavelengths.", "Sunlight (AM1.5G) offers 9.5 mA/cm² above the band gap of 2.27 eV, of which a film 500 nm thick on a mirror, with no reflection at its front, absorbs 5.0 by direct transitions. With only the radiative loss of a perfect absorber with that gap, a film's efficiency would be 8.9%.", "The remaining notes are on the crystal's structure and ground state.", "Only estimates put some other structures of this formula higher, so one may still be lower. They rest partly on stored DFT results in the DFT code's r²SCAN, shifted by a fit to the scale of the DFT code's r²SCAN+rVV10, and partly on a structure that a learned potential relaxed, and DFT didn't."]}, "run_times": {"this_property": ["HSE06 single point with band energies (8 atoms, 40 k-points, bands at 7 k-points): 24 s on 16 vCPUs (Intel Xeon).", "r²SCAN+rVV10 single point with independent-particle optics (8 atoms, 60 k-points, 30-point k-mesh for the optics, 101 bands, k·p interpolation between the k-points): 34 s on 4 vCPUs (AMD EPYC).", "r²SCAN+rVV10 single point with independent-particle optics (8 atoms, 60 k-points, 1 k-point for the optics, 18 empty bands): 29 s on 4 vCPUs (Intel Xeon).", "Together these used 11 vCPU-minutes."]}}